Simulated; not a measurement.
{"formula": "MnGa4", "space_group": "Im-3m", "property": "relaxed structure and ground state", "method": {"name": "BEEF-vdW", "program": "VASP 6.6.1", "in_general": "The crystal is relaxed with density functional theory in VASP, a plane-wave PAW code, using BEEF-vdW, a nonlocal van der Waals functional that was trained on molecules, solids and surfaces, with spin. DFT starts from a learned potential's guess (PET-MAD or PET-OMat) where that lies near the starting structure, and from the starting structure too where the guess goes far. A few collinear magnetic orders are tried wherever a moment survives, and the relaxation keeps the starting symmetry unless such an order lowers it. All this is at 0 K, for perfectly ordered crystals, without zero-point energy, spin–orbit coupling or a Hubbard U. VASP gives the energies, forces and stresses, and our own optimiser moves the atoms and the cell, with the stress corrected for the finite cutoff."}, "values": {"volume_Å3_per_atom": 18.11, "density_g_per_cm3": 6.12, "formation_energy_eV_per_atom": -0.152, "band_gap_eV": 0.0, "magnetic_order": "antiferromagnetic", "net_spin_moment_μB_per_formula_unit": 0.0, "largest_atomic_spin_moment_μB": 1.43}, "structure": {"cell": {"a": 5.658}, "sites": [["Mn", "2a", 0, 0, 0], ["Ga", "8c", 0.25, 0.25, 0.25]], "relaxed_in": "BEEF-vdW", "starting_structure": "a calculated one from the Materials Project", "before_relaxation": {"space_group": "Im-3m", "cell": {"a": 5.544}, "sites": [["Mn", "2a", 0, 0, 0], ["Ga", "8c", 0.25, 0.25, 0.25]]}}, "notes_on_the_results": {"notes": ["Relaxed MnGa₄: space group Im-3m, 5 atoms in the primitive cell, 18.11 Å³ per atom, 6.12 g/cm³", "Neighbours: Mn has 8 Ga at 2.45 Å [cube]. Ga has 2 Mn at 2.45 Å (180° apart) and 6 Ga at 2.83 Å.", "Formation energy: −0.152 eV per atom, from α-Mn (space group I-43m, taken as ferrimagnetic, unlike the real metal) and α-Ga (space group Cmce).", "Magnetism: antiferromagnetic, with no net moment. Spins are opposed in all of the Mn–Mn pairs at 4.90 Å and in none at 5.66 Å. The spins form alternating (100) layers, 2.8 Å apart. The moments within atomic spheres, whose radii are about 0.4 of each atom's shortest bond and so grow with it, are Mn ±1.43 μB.", "This is the lowest state found from nine collinear starts. On the structure relaxed from parallel spins, rougher runs with fewer k-points give the states these energies in meV per Mn, by the share of Mn–Mn pairs that are opposed: this order (all at 4.88 Å), −68; parallel (0.7 μB on Mn), 0; half at 4.88 Å (0.9 μB on Mn), +32; no moments, +53. With each relaxed and with the full k-points, this state lies 67 meV per Mn below parallel spins.", "Band gap (BEEF-vdW): none, so it is a metal. The density of states at the Fermi level, averaged over about 0.1 eV, is 0.28 per eV per atom."]}, "run_times": {"this_calculation": ["VASP, BEEF-vdW single point, 14 runs: from 18 s (5 atoms, 7×7×7 k-mesh, light settings) to 4.5 min (10 atoms, 128 k-points, spin-polarised, light settings) on 16 vCPUs, summing to 19 min.", "VASP, BEEF-vdW single point (20 atoms, 4×4×4 k-mesh, spin-polarised, light settings): 4.3 min on 32 vCPUs (AMD EPYC).", "The learned potential PET-OMat, finite-difference Hessian to precondition DFT's relaxation, 7 runs: from 9 s to 12 s (both of those: 5 atoms) on 4 vCPUs (Intel Xeon), summing to 75 s.", "VASP, BEEF-vdW relaxation, 7 runs (spin-polarised): from 99 s (5 atoms, 6×6×6 k-mesh, 3 steps) to 17 min (10 atoms, 256 k-points, 3 steps) on 16 vCPUs, summing to 42 min.", "VASP, BEEF-vdW single point with band energies (10 atoms, 256 k-points, bands at 48 k-points, spin-polarised): 4.0 min on 16 vCPUs (Intel Xeon).", "Together these used 20 vCPU-hours."]}}